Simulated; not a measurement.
{"formula": "Zr3CP", "space_group": "Cmcm", "property": "relaxed structure and formation energy", "method": {"name": "r²SCAN", "program": "dft", "known_error": "On compounds other than oxides and halides in our tests, it missed measured formation enthalpies by 0.06 eV per atom and volumes by 1.6% on average. Its competing phases and elements may have used any of our builds. Put on one zero, their energies agreed within 0.13 meV per atom in nine of ten, but about one magnetic run in fifty ended in another state."}, "notes": ["A learned potential took the relaxation's first steps, and DFT finished it. No distortion of lower symmetry was looked for, except any that an order of spins or orbitals brings, so the crystal may be unstable against one.", "The hull is built from a list of measured and predicted phases of these elements, in the same method. Most of those were relaxed by a learned potential and then loosely by DFT, which in a few left the potential's cell as it was.", "In our tests the cohesive energies of 22 transition metals missed by 0.4 eV per atom on average, and a compound carries its elements' errors in proportion.", "The states at the Fermi level are averaged over about 0.1 eV.", "A label such as Zr1 counts that element's sites, in the structure's order.", "The formation energy is relative to ω-Zr (lower in r²SCAN than its usual form), graphite and black P (measured enthalpies usually start from red P or else from white P, which lies higher).", "Our list of phases has no other structure of this formula, so none was compared."], "values": {"formation_energy_eV_per_atom": -1.175, "energy_above_hull_meV_per_atom": 0, "cohesive_energy_eV_per_atom": 6.79, "band_gap_eV": 0.0, "states_at_fermi_level_per_eV_per_atom": 0.38, "unenhanced_sommerfeld_coefficient_mJ_per_K2_per_mol_of_atoms": 0.91, "density_g_per_cm3": 6.31, "volume_Å3_per_atom": 16.67, "magnetic_order": "none", "dimensions_of_bonding": 3, "is_polar": false, "nearest_neighbours_Å": {"Zr–C": 2.29, "Zr–P": 2.65}, "neighbours": {"Zr1": "2 C at 2.29 Å (143° apart), 2 P at 2.65 Å and 12 Zr at 3.25 to 3.73 Å [1 more P at 3.52 Å]", "Zr2": "2 C at 2.33 Å (97° apart), 3 P (2 at 2.75 and 1 at 2.95 Å) and 11 Zr at 3.10 to 3.73 Å", "C": "6 Zr (2 at 2.29 and 4 at 2.33 Å)", "P": "8 Zr (2 at 2.65, 4 at 2.75 and 2 at 2.95 Å)"}, "lowest_mixture_of_other_formulas": [{"formula": "Zr7P4", "space_group": "C2/m", "share_of_atoms": 0.55, "formation_energy_eV_per_atom": -1.286, "structure_is_from": "the Materials Project"}, {"formula": "Zr6C5", "space_group": "C2/m", "share_of_atoms": 0.367, "formation_energy_eV_per_atom": -0.975, "structure_is_from": "Alexandria"}, {"formula": "Zr3C2", "space_group": "Fddd", "share_of_atoms": 0.083, "formation_energy_eV_per_atom": -0.885, "structure_is_from": "OQMD"}], "energy_above_that_mixture_meV_per_atom": -37}, "structure": {"cell": {"a": 3.48, "b": 11.048, "c": 8.671}, "sites": [["Zr", "4c", 0, 0.0654, 0.25], ["Zr", "8f", 0, 0.3674, 0.058], ["C", "4a", 0, 0, 0], ["P", "4c", 0, 0.7467, 0.25]], "relaxed_in": "r²SCAN", "before_relaxation": {"source": "a calculated one, made by putting other elements into a structure from the Materials Project or the Crystallography Open Database and relaxing it with the learned potential PET-OMat", "space_group": "Cmcm", "cell": {"a": 3.476, "b": 11.138, "c": 8.591}, "sites": [["Zr", "4c", 0, 0.0654, 0.25], ["Zr", "8f", 0, 0.3664, 0.0585], ["C", "4a", 0, 0, 0], ["P", "4c", 0, 0.7433, 0.25]]}}, "notes_on_the_results": {"notes": ["Through its 2 C and 2 P, Zr1 shares edges with 6 Zr, and corners with 12 Zr (Zr–C/P–Zr 82 to 180°). Through its 2 C and 3 P, Zr2 shares edges with 9 Zr, and corners with 13 Zr (Zr–C/P–Zr 90 to 180°).", "The relaxed crystal is itself among the listed phases, one from Alexandria.", "No lower state came from starting with parallel spins."]}, "run_times": {"relaxation_and_ground_state": ["r²SCAN single point, 5 runs (10 atoms): from 13 s (81 k-points, spin-polarised) to 29 s (576 k-points) on 4 vCPUs (AMD EPYC), summing to 97 s.", "r²SCAN relaxation (10 atoms, 288 k-points, 6 steps): 11 s on 16 vCPUs (AMD EPYC).", "r²SCAN single point with band energies (10 atoms, 288 k-points, bands at 238 k-points): 10 s on 16 vCPUs (AMD EPYC).", "Together these used 12 vCPU-minutes."]}}